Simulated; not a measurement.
{"formula": "Ti4C3N", "space_group": "Pm-3m", "property": "Bader charges", "method": {"name": "r²SCAN, with Bader's analysis of the density", "program": "our DFT code", "known_error": "In our tests on over 100 crystals, our DFT code's and VASP's mean charges of an element differed by 0.01 e in the median, and by about 0.3 e at most, in perchlorates, where our DFT code's match a calculation with all the electrons."}, "notes": ["Sites are numbered by element in the order of the structure's list, and are given only where an element's atoms differ by 0.05 e or more.", "A Bader charge is not an oxidation state: in a salt it's usually smaller, and in an alloy it also counts how the atoms share the space.", "Our own script averages the atoms' charges, and gives any maximum of the density on a bond between two like atoms of a non-metal or metalloid to those atoms.", "Electrons between the atoms, as in an electride, count as an atom's unless the density has a maximum there."], "values": {"mean_charges_e": {"Ti": 1.82, "C": -1.84, "N": -1.75}, "charges_of_unlike_sites_e": {"Ti1": 1.77, "Ti2": 1.83}, "mean_basin_volumes_Å3": {"Ti": 7.7, "C": 12.4, "N": 11.5}}, "structure": {"cell": {"a": 4.301}, "sites": [["Ti", "1a", 0, 0, 0], ["Ti", "3c", 0, 0.5, 0.5], ["C", "3d", 0.5, 0, 0], ["N", "1b", 0.5, 0.5, 0.5]], "relaxed_in": "r²SCAN", "starting_structure": "a calculated one from the Alexandria database"}, "ground_state": {"method": "r²SCAN", "program": "our DFT code", "energy_above_hull_meV_per_atom": 0, "magnetic_order": "none"}, "run_times": {"this_property": ["Our DFT code, r²SCAN single point with Bader charges (8 atoms, 1,024 k-points): 8 s on 4 vCPUs (AMD EPYC)."]}}